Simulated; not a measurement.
{"formula": "Sr8In2Al", "space_group": "Immm", "property": "plasma frequency and Fermi velocity", "method": {"name": "r²SCAN", "program": "The DFT code and BoltzTraP2 26.3.1", "known_error": "In our tests on 28 metals, its plasma frequencies missed the measured ones by 13% in the median and were mostly too high, most of all in the magnets Fe and FeSn, at 1.7 and 2.6 times the measured."}, "notes": ["BoltzTraP2 interpolated the bands from 221 irreducible k-points. The sums over the Fermi surface are at 300 K, without spin–orbit coupling. The plasma frequency is Drude's, unscreened. All electrons are taken to have one mean free path λ, which isn't calculated. Correlations that make electrons heavier are left out."], "caution": "The crystal's structure or ground state is in some doubt; see the notes after the results.", "structure": {"cell": {"a": 5.889, "b": 8.131, "c": 18.301}, "sites": [["Sr", "4g", 0, 0.2574, 0], ["Sr", "4i", 0, 0, 0.1909], ["Sr", "8l", 0, 0.2352, 0.3595], ["In", "4j", 0.5, 0, 0.3155], ["Al", "2b", 0, 0.5, 0.5]], "relaxed_in": "r²SCAN", "starting_structure": "a calculated one from the Alexandria database"}, "values": {"plasma_frequency_eV": 1.44, "rms_fermi_velocity_1e5_m_per_s": 2.48, "resistivity_times_mean_free_path_1e-16_ohm_m2": 65.6, "lowest_plasma_frequency_eV": 1.09, "highest_plasma_frequency_eV": 1.86, "resistivity_times_mean_free_path_along_best_axis_1e-16_ohm_m2": 41.7, "resistivity_times_mean_free_path_along_worst_axis_1e-16_ohm_m2": 102}, "ground_state": {"method": "r²SCAN", "program": "dft", "energy_above_hull_meV_per_atom": 78, "magnetic_order": "none"}, "notes_on_the_results": {"notes": ["The plasma frequency is 1.86 eV along b, 1.25 along a and 1.09 along c, with a root mean square of 1.44. On their own k-mesh, these sums have 0.51 states per eV and atom at the Fermi level.", "The resistivity times λ is 41.7 × 10⁻¹⁶ Ω m² along b, 83.9 along a and 102 along c, with a harmonic mean of 65.6.", "The remaining notes are on the crystal's structure and ground state.", "The crystal's relaxation moved far from the starting structure."]}, "run_times": {"this_property": ["r²SCAN single point with band energies, 5 runs (11 atoms, 120 k-points): from 9 s (bands at 40 k-points) to 26 s (bands at 320 k-points) on 16 vCPUs (AMD EPYC), summing to 86 s.", "BoltzTraP2, band interpolation and Boltzmann transport, 3 runs (11 atoms, 8 bands): from 2 s (221 irreducible k-points) to 3 s (93 irreducible k-points) on 4 vCPUs (AMD EPYC), summing to 8 s.", "Together these used 23 vCPU-minutes."]}}